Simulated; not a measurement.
{"formula": "Ba3Co2RuO9", "space_group": "Cm", "property": "lattice thermal conductivity", "of": {"temperature_K": 300}, "method": {"name": "the phonons' Boltzmann equation with three-phonon, four-phonon and isotope scattering but none by spins, and wave-like tunnelling between branches, on forces from r²SCAN+U", "program": "The DFT code, phono3py 4.13 and FourPhonon 1.3, with our own scripts for the force constants", "known_error": "In our test of r²SCAN near 300 K on 44 crystals that are bonded in three dimensions, it lay typically 13% above single crystals' measured values and 50% above polycrystals', and one in ten was off by a factor of 2. None of those was a metal or a magnet, or held hydrogen."}, "notes": ["The crystal is taken as perfectly ordered, and any mixing of its elements on one kind of site, as in a solid solution, would usually lower the conductivity, and greatly if their masses differ widely.", "The conductivity is a mean over directions, for the perfect lattice as it is at 0 K, whether or not that survives to this temperature.", "The force constants were fitted to the forces in 68 randomly displaced supercells, with Born charges found by perturbation theory with PBEsol+U, on the crystal as relaxed in that, with a U of 3.32 eV on Co and 3.5 eV on Ru.", "The strongest bonds set the cubic forces' share, which says little of a loosely held atom.", "The carriers' medians are weighted by the heat that each mode carries, and that of the free path needn't be the product of the other two. These medians follow whichever modes still carry the heat, so more scattering can raise them.", "Branches are counted from the lowest at each wavevector.", "The phonons' mesh has 450 wavevectors, and a listed mode's share of the heat is that of all its equivalent wavevectors together. The modes nearest Γ also stand for the longer waves that the mesh misses, so their shares, and those of the lowest frequencies, depend on the mesh.", "Tunnelling between branches is in the conductivity, and is left out of the shares of the heat and of the medians.", "An element's sites are numbered in the order in which the structure lists them.", "The heat capacity and the diffusivity too are the vibrations' alone.", "Wavevectors q are in the reciprocal axes of the conventional cell.", "The remaining notes are on the crystal's structure and ground state.", "r²SCAN+U can choose the wrong magnetic order, or give one to a crystal that really has none.", "With a U, an order of the d orbitals can distort a crystal far more than it really does."], "caution": "Some of these results are doubtful; see the notes after them.", "structure": {"cell": {"a": 9.864, "b": 5.681, "c": 7.787, "beta": 114.71}, "sites": [["Ba", "2a", 0, 0, 0], ["Ba", "2a", 0.2104, 0, 0.6295], ["Ba", "2a", 0.4349, 0, 0.2996], ["Co", "2a", 0.7212, 0, 0.1603], ["Co", "2a", 0.8366, 0, 0.5038], ["Ru", "2a", 0.5985, 0, 0.7969], ["O", "2a", 0.5134, 0, 0.9864], ["O", "2a", 0.7202, 0, 0.6573], ["O", "2a", 0.9253, 0, 0.3304], ["O", "4b", 0.2055, 0.2819, 0.3276], ["O", "4b", 0.2375, 0.279, 0.9891], ["O", "4b", 0.4702, 0.2518, 0.6581]], "relaxed_in": "r²SCAN+U (U = 2.3 eV on Co)", "starting_structure": "a guess, made by putting other elements into another crystal's structure, and relaxing or resizing it with learned potentials"}, "values": {"conductivity_W_per_m_K": 4.1, "conductivity_by_axis_W_per_m_K": {"a": 4.1, "b": 4.1, "c": 4.1}, "principal_conductivities_W_per_m_K": [4.0, 4.1, 4.3], "isotopically_pure_conductivity_W_per_m_K": 4.1, "conductivity_in_100_nm_grains_W_per_m_K": 3.0, "conductivity_by_axis_within_one_100_nm_grain_W_per_m_K": {"a": 2.9, "b": 2.9, "c": 3.2}, "frequency_below_which_heat_is_carried_in_100_nm_grains_cm-1": {"50%": 75, "90%": 262}, "percent_of_heat_by_the_lowest_three_branches_in_100_nm_grains": 53, "lattice_thermal_diffusivity_mm2_per_s": 1.7, "isochoric_heat_capacity_MJ_per_m3_K": 2.5, "heat_carriers": {"median_free_path_nm": 26, "median_speed_km_per_s": 2.7, "median_lifetime_ps": 10, "percent_of_heat_capacity_that_carries_half_the_heat": 0.83}, "frequency_below_which_heat_is_carried_cm-1": {"50%": 57, "90%": 226}, "percent_of_heat_by_frequency_cm-1": {"0 to 50": 41, "50 to 100": 30, "100 to 150": 11, "150 to 200": 7, "200 to 250": 4, "250 to 300": 4, "over 300": 4}, "percent_of_heat_by_branch": {"1": 19, "2": 24, "3": 22, "4": 1, "5": 2, "6": 2, "7 to 45": 29}, "modes_that_carry_the_most_heat": [{"branch": 3, "at": "q = (1/5, 1/9, 0)", "equivalent_wavevectors": 4, "frequency_cm-1": 53, "speed_km_per_s": 5.1, "lifetime_ps": 18, "percent_of_heat": 3.3}, {"branch": 3, "at": "q = (1/5, 0, 0)", "equivalent_wavevectors": 2, "frequency_cm-1": 39, "speed_km_per_s": 5.2, "lifetime_ps": 29, "percent_of_heat": 3.3}, {"branch": 3, "at": "q = (0, 1/9, 0)", "equivalent_wavevectors": 2, "frequency_cm-1": 36, "speed_km_per_s": 5.3, "lifetime_ps": 29, "percent_of_heat": 3.1}, {"branch": 2, "at": "q = (1/5, 0, 0)", "equivalent_wavevectors": 2, "frequency_cm-1": 24, "speed_km_per_s": 3.7, "lifetime_ps": 42, "percent_of_heat": 2.5}, {"branch": 3, "at": "q = (1/5, 1/9, −1/5)", "equivalent_wavevectors": 4, "frequency_cm-1": 57, "speed_km_per_s": 4.6, "lifetime_ps": 14, "percent_of_heat": 2.4}, {"branch": 3, "at": "q = (0, 0, 1/5)", "equivalent_wavevectors": 2, "frequency_cm-1": 54, "speed_km_per_s": 4.5, "lifetime_ps": 22, "percent_of_heat": 2.3}, {"branch": 2, "at": "q = (0, 1/9, 0)", "equivalent_wavevectors": 2, "frequency_cm-1": 20, "speed_km_per_s": 3.1, "lifetime_ps": 62, "percent_of_heat": 2.2}, {"branch": 2, "at": "q = (1/5, 0, −1/5)", "equivalent_wavevectors": 2, "frequency_cm-1": 32, "speed_km_per_s": 3.3, "lifetime_ps": 36, "percent_of_heat": 2.0}], "heat_capacity_weighted_anharmonic_linewidth_percent_of_frequency": 2.0, "cubic_forces_at_classical_thermal_displacements_percent_of_harmonic": 16, "four_phonon_percent_of_heat_carrying_phonons_scattering": 7, "tunnelling_percent_of_conductivity": 9}, "ground_state": {"method": "r²SCAN+U", "program": "dft", "energy_above_hull_meV_per_atom": 10, "magnetic_order": "antiferromagnetic"}, "notes_on_the_results": {"notes": ["Those differ slightly, which adds to the error of any difference between the runs, and can by itself fail a check.", "The direction of the lowest principal value lies 26° from a.", "The forces are those of the antiferromagnetic state that was calculated, at 0 K. Its spins or orbitals then have less symmetry than the crystal, so the fit averages the force constants over their domains, and misses the harmonic forces by 2.1%. Heat that the spins carry is left out, and so is their scattering of phonons. That scattering would lower the lattice's part, above all where the spins are disordered. In our test at 300 K, MnF₂, MnO and MnTe, and NiO and Fe₂O₃ with a U, came out at 0.7 to 1.4 times their measured conductivities, but Cr₂O₃ at 3.4 times.", "The conductivity would be 8% higher without four-phonon scattering, and unchanged in the relaxation-time approximation.", "Our own correction for the longest sound waves, which phono3py's mesh samples poorly, gives 14% of the conductivity.", "The grains' walls are taken to scatter every phonon. The conductivity in grains includes 0.36 W/(m K) of tunnelling, which was calculated again with the walls' scattering added to the modes' widths. The values by axis within one grain include tunnelling.", "Tunnelling isn't calculated again for the mean values without four-phonon scattering and with one isotope of each element, but is held at 0.35 W/(m K).", "By the fitted force constants, the lowest optical mode at Γ is 80 cm⁻¹, moving the atoms mostly along c, with 74% of its kinetic energy on Ba (63% on Ba2); and the lowest mode of the waves that double the cell, at q = (0, 0, 1/2), is 37 cm⁻¹, moving the atoms mostly along b, with 41% of its kinetic energy on Ba (31% on Ba2), 31% on O (16% on O6) and 19% on Ru. Under 40 cm⁻¹ the fit can be off by tens of cm⁻¹, and can hide a weak instability. A mode can be low because its atoms are heavy, so these shares needn't show which atom is held most loosely.", "A separate calculation of its harmonic spectrum, by frozen waves, found no imaginary mode at its own wavevectors.", "The remaining notes are on the crystal's structure and ground state.", "The crystal's structure is within 0.1 Å of space group R3m.", "The crystal's relaxation began in space group R3m with 15 atoms in the primitive cell, and didn't keep that symmetry.", "Against the structure on which the magnetic orders were first compared, the lowest one's relaxation shifts atoms by up to 0.06 Å.", "The crystal has moments on Ru, which has no U, and in our tests on such compounds the gap in r²SCAN+U was typically a third of HSE06's.", "The ground state leaves out spin–orbit coupling, which is strong on Ru, and can change or remove the moments, and with them the order and any gap."]}, "run_times": {"this_property": ["Drawing of randomly displaced supercells: 4 s on 4 vCPUs (Intel Xeon).", "r²SCAN+U single point, 72 runs (spin-polarised): from 95 s (120 atoms, 3 k-points) to 21 min (150 atoms, 2×2×2 k-mesh) on 16 vCPUs (AMD EPYC), summing to 8.0 h.", "r²SCAN+U single point, with its SCF unconverged (90 atoms, 2×2×2 k-mesh, spin-polarised): 17 min on 16 vCPUs (AMD EPYC).", "r²SCAN+U single point, with its SCF unconverged, 2 runs (150 atoms, 2×2×2 k-mesh, spin-polarised): 23 to 68 min each on 32 vCPUs (AMD EPYC).", "r²SCAN+U single point (90 atoms, 2×2×2 k-mesh, spin-polarised): 36 min on 32 vCPUs (Intel Xeon).", "r²SCAN+U single point, out of memory (150 atoms, 2×2×2 k-mesh, spin-polarised): 13 s on 32 vCPUs (AMD EPYC).", "PBEsol+U single point, 3 runs (30 atoms, spin-polarised): from 18 s (24 k-points) to 69 s (128 k-points) on 16 vCPUs (AMD EPYC), summing to 1.8 min.", "PBEsol+U search for the lowest filling of the orbitals (30 atoms, 8 k-points, spin-polarised, light settings): 10 min on 4 vCPUs (AMD EPYC).", "PBEsol+U relaxation, 2 runs (30 atoms, spin-polarised): 80 s (120 k-points, 2 steps) and 2.0 min (60 k-points, 11 steps) on 16 vCPUs (AMD EPYC).", "PBEsol+U single point with band energies, 2 runs (30 atoms, 120 k-points, spin-polarised): 76 s (bands at 52 k-points) and 3.0 min (bands at 219 k-points) on 16 vCPUs (AMD EPYC).", "PBEsol+U DFPT permittivity and Born charges with their ground state (30 atoms, 120 k-points, 288-point k-mesh for the field's response in a reduced basis, spin-polarised): 18 min on 32 vCPUs (Intel Xeon).", "phono3py and FourPhonon, phonon Boltzmann transport with three-phonon scattering and randomly sampled four-phonon processes, after a fit of force constants to given forces (15 atoms, 450 three-phonon q-points): 8.3 min on 16 vCPUs (AMD EPYC).", "Together these used 216 vCPU-hours."]}}